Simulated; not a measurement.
{"property": "binding of a point defect to a dislocation", "host": "Si", "host_structure": "diamond-cubic", "dislocation": "Frank partial of interstitial type", "burgers_vector": "1/3⟨111⟩, 3.14 Å long", "line": "⟨110⟩", "fault_plane": "{111}", "form": "5/7 ring, with every atom fourfold (rings as seen along the line)", "defect": "interstitial Ni", "series": ["Interstitials at the Frank partial of interstitial type in Si, by defect", "Interstitial Ni at the dislocations of Si, by dislocation", "Interstitial Ni at the Frank partial of interstitial type in diamond-cubic elements, by host"], "definition": "The defect's energy in the perfect crystal less that at its best place found at the core, each over the same cell without it, so that a positive value means attraction. The defect is defined by the atoms added and removed, and may take any shape. The main value has the Fermi level at the middle of each method's own gap, and on each side the charge that HSE06 makes stable there, among those found. The cores' own bands keep their filling.", "cell": "A periodic cell of 624 atoms, 15.4 Å long along the line, has two straight dislocations of opposite sign, joined by a ribbon of extrinsic stacking fault. Each lies 19 Å from the nearest other, and the cell was strained to cancel its mean stress, except along the line. One dislocation takes the defect.", "method": "Plane-wave PAW DFT in our DFT code, at 0 K, with no vibrations or spin–orbit coupling. Every run has a cutoff of 330 eV (the middle of its fade, and below the program's default for many elements) and Gaussian smearing of 0.01 eV. r²SCAN relaxed the structures, at its own lattice. The values in HSE06 and a dielectric-dependent r²SCAN hybrid (8.5% exact exchange, which is 1/ε∞ in r²SCAN) are single points on those. Each supercell's energy follows our DFT code's search for lower electronic states, magnetic ones included. The reference is a perfect supercell of 576 atoms with the same length along the line. Forces are under 0.02 eV/Å, at the k-point (¼, ¼, ¼). Charged cells have Kumagai and Oba's correction, with r²SCAN's static permittivity (a mean of 11.7), and the two cells are aligned by the potential at the atoms farthest from the cores. A charge counts only where our own test finds its carriers bound to the defect, and not spread through the cell or along a core. A carrier that only a hybrid's own relaxation would trap is missed.", "search": "At the core the learned potential PET-OMat made 96 relaxations, from unlike hollows and other places and from random leaps. At each charge of the main search another learned potential relaxed 76 starts. In 32 more in all, the interstitial had changed places with a near atom. DFT relaxed 8 structures: the lowest of those, and at other charges its own lowest. The perfect crystal was searched likewise, with 4 in DFT.", "known_errors": "This kind of calculation missed its small check against measurements. In Si, r²SCAN binds neutral O 44% and neutral B 90% more strongly than measured, and neutral Au 53% more weakly, though measurements average over sites. A weaker check of sites, mostly against images of nitride alloys, passed with 9 of 10: in eight cases in GaN, AlN and diamond (four from one experiment) r²SCAN puts the solute on the observed side of the core, as its size alone would, and in GaN it picks the dislocation that gathers more Al, but not the one that gathers more Mg. Binding energies in other hosts, and the charge levels, are unchecked. In 15 repeats, a cell with 1.8 times the atoms changed r²SCAN's binding by 0.025 eV (3%) on average, and by up to 0.08 eV (20%) for a charged dopant in GaAs. In 5, a longer line changed it by 0.016 eV (1%) on average. In 29 random cases, two searches from different seeds, one twice as wide and neither with exchanges of atoms, gave main values within 0.05 eV in 25. For a vacancy and an interstitial in SiC they differed by 0.6 and 0.7 eV (19 and 66%). In 6 cases the energy at some charge differed by over 0.1 eV, so the other charges and the levels are less sure. On 67 bindings in 14 semiconductors, r²SCAN in VASP differed by 0.024 eV (2%) on average, and at most by 0.18 eV (43%), for Cu in InP. That leaves out five in which VASP ended in another spin state, and those in which it gave no value. In 58 tests of r²SCAN, PBEsol and RPBE on small cells, these settings gave forces within 0.5% of those at 600 eV with the default cores.", "charge": {"at_the_core": 0, "in_the_perfect_crystal": 0}, "binding_energy_eV": {"r²SCAN": 0.79, "HSE06": 0.71, "dielectric-dependent r²SCAN hybrid": 0.76}, "agreement": "All find attraction. They span 0.08 eV, or 11% of their mean size.", "by_charge": {"+2": {"r²SCAN at the core": "not calculated", "r²SCAN in the perfect crystal": "leaves holes in a band"}, "0": {"r²SCAN at the core": "7 Si at 2.21–2.71 Å, 0.0 μB", "r²SCAN in the perfect crystal": "6 Si at 2.29–2.36 Å, 0.0 μB", "binding_eV": {"r²SCAN": 0.79, "HSE06": 0.71}}, "−2": {"r²SCAN at the core": "leaves electrons in a band", "r²SCAN in the perfect crystal": "not calculated"}}, "charge_levels": {"about": "Transitions between the charges that count, in eV above the perfect crystal's valence edge, so with no shallow, hydrogen-like ones. HSE06 has only the charges that r²SCAN makes stable in or near its gap, at the core or in the crystal. The core's are given only within the window in which the clean core stays neutral, as judged by the clean array's bands and by opening a bond to trap two carriers.", "r²SCAN": {"crystal's_gap": 0.77, "in_the_perfect_crystal": "none found", "window": [0.16, 0.42], "at_the_core": "none found", "binding_eV_with_the_Fermi_level_at_the_window's_ends": [0.79, 0.79]}, "HSE06": {"crystal's_gap": 1.15, "in_the_perfect_crystal": "none found", "window": [0.19, 0.8], "at_the_core": "none found", "binding_eV_with_the_Fermi_level_at_the_window's_ends": [0.71, 0.71]}}, "by_place": {"about": "r²SCAN's binding at each unlike place that it relaxed, with the charge 0 there and in the perfect crystal.", "columns": ["x from the core's middle (Å)", "y", "the clean site's volume (% over the crystal's)", "nearest atoms", "binding (eV)"], "rows": [[-0.3, 1.8, 0.0, "7 Si at 2.21–2.71 Å", 0.79], [-1.4, 0.7, 3.0, "5 Si at 2.15–2.49 Å", 0.67], [-0.3, -2.6, 1.9, "6 Si at 2.27–2.53 Å", 0.66], [-1.8, -1.1, 2.5, "5 Si at 2.21–2.41 Å", 0.46], [-2.6, -0.9, 4.3, "5 Si at 2.16–2.52 Å", 0.3]]}, "structures_in_r²SCAN": {"about": "Of the main states. Atoms are given in Å from the guest, with z along the line, and at the core y normal to {111}. The crystal's nearest neighbours are 2.36 Å apart. An interstitial's clean site is the six nearest atoms of the clean cell. A Löwdin charge depends on its basis, and suits only a comparison of the two places.", "clean_core": {"period_ang": 3.85, "in_7.70_ang_of_line": {"rings_of_3_4_5_or_7_atoms": {"5": 4, "7": 6}, "atoms_without_their_four_usual_neighbours": {}}, "shortest_and_longest_bonds_ang": {"Si–Si": [2.26, 2.54]}, "least_and_greatest_bond_angle_deg": [86, 133]}, "at_the_core": {"ang_from_the_core's_middle": 1.8, "side": "level with its middle", "clean_site's_Voronoi_volume_percent_over_the_crystal's": 0.0, "electron's_potential_energy_at_the_clean_site_over_the_far_atoms'_eV": -0.0, "nearest_atoms": "7 Si at 2.21–2.71 Å", "host_atoms_that_moved_over_0.3_bonds": 0, "Lowdin_charge_e": 0.53, "moment_added_to_the_cell_muB": 0.0, "atoms": ["Ni 0.00 0.00 0.00", "Si -0.45 2.14 0.29", "Si 1.02 -0.86 1.83", "Si 0.39 -2.26 -0.25", "Si 0.80 1.48 -1.67", "Si 0.92 -0.87 -2.05", "Si -2.42 0.51 0.39", "Si 0.79 1.45 2.14", "Si -2.63 -1.99 0.70", "Si -1.62 -3.02 -1.17", "Si 3.22 -1.07 -1.93", "Si 3.30 -1.08 1.91", "Si -0.42 1.92 -3.59", "Si -3.64 1.35 -1.50"]}, "in_the_perfect_crystal": {"nearest_atoms": "6 Si at 2.29–2.36 Å", "host_atoms_that_moved_over_0.3_bonds": 0, "Lowdin_charge_e": 0.51, "moment_added_to_the_cell_muB": 0.0, "relaxation_volume_from_the_cell's_pressure_ang3": 4.3, "atoms": ["Ni 0.00 0.00 0.00", "Si -0.86 2.12 0.00", "Si 0.28 -1.11 1.98", "Si 0.28 -1.11 -1.98", "Si 1.42 -1.88 0.00", "Si 0.30 1.30 1.94", "Si 0.30 1.30 -1.94", "Si -3.03 -1.07 0.00", "Si -1.95 -1.88 1.94", "Si -3.07 1.29 0.00", "Si -1.95 -1.88 -1.94", "Si 2.52 2.07 1.93", "Si 2.52 2.07 -1.93", "Si 3.64 -1.08 0.00", "Si 3.62 1.28 0.00"]}}, "run_times": ["r²SCAN relaxation of the host alone in the dipole's cell, with a search for lower electronic states, in our DFT code (624 atoms): 403 s on 32 vCPUs (AMD EPYC).", "a search of a defect's sites and shapes, with the learned potential PET-OMat, 2 runs (576 to 624 atoms): 174 to 208 s each on 16 vCPUs (AMD EPYC, Intel Xeon).", "r²SCAN relaxation of the defect in the dipole's cell, with a search for lower electronic states, in our DFT code, 8 runs (625 atoms): 845 to 1,651 s each on 32 vCPUs (AMD EPYC).", "relaxations with a learned potential, and not DFT, 8 runs (577 to 625 atoms): 5 to 22 s each on one shared H100.", "HSE06 single point of the defect in the dipole's cell, with a search for lower electronic states, in our DFT code (625 atoms): 76 s on one H100.", "HSE06 single point of the host alone in the dipole's cell, with a search for lower electronic states, in our DFT code (624 atoms): 51 s on one H200.", "r²SCAN relaxation of carriers that the clean core traps, in the dipole's cell, with a search for lower electronic states, in our DFT code, 2 runs (624 atoms): 420 to 443 s each on 32 vCPUs (AMD EPYC).", "dielectric-dependent r²SCAN hybrid single point of the defect in the dipole's cell, with a search for lower electronic states, in our DFT code (625 atoms): 87 s on one H200.", "dielectric-dependent r²SCAN hybrid single point of the host alone in the dipole's cell, with a search for lower electronic states, in our DFT code (624 atoms): 70 s on one H100.", "r²SCAN relaxation of the host alone in the perfect supercell, with a search for lower electronic states, in our DFT code (576 atoms): 321 s on 32 vCPUs (AMD EPYC).", "r²SCAN relaxation of the defect in the perfect supercell, with a search for lower electronic states, in our DFT code, 4 runs (577 atoms): 494 to 1,187 s each on 32 vCPUs (AMD EPYC).", "HSE06 single point of the defect in the perfect supercell, with a search for lower electronic states, in our DFT code (577 atoms): 60 s on one H200.", "HSE06 single point of the host alone in the perfect supercell, with a search for lower electronic states, in our DFT code (576 atoms): 47 s on one H100.", "dielectric-dependent r²SCAN hybrid single point of the defect in the perfect supercell, with a search for lower electronic states, in our DFT code (577 atoms): 72 s on one H200.", "dielectric-dependent r²SCAN hybrid single point of the host alone in the perfect supercell, with a search for lower electronic states, in our DFT code (576 atoms): 56 s on one H200."]}